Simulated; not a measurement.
{"formula": "CdBeSe2", "space_group": "Cm", "property": "large polarons", "method": {"name": "r²SCAN, by Fröhlich's model and Feynman's solution of it, from the band masses, the Born charges and the vibrations at Γ", "program": "dft", "known_error": "In our tests on six simple semiconductors and halides, the electrons' coupling lay within 20% of the value that follows from measurements in five (listed by Devreese, arXiv:cond-mat/0004497) and was half of it in CuCl (whose measured phonon we took from memory), and holes, edges of d or f bands and compounds of Pb, Bi or Po weren't tested."}, "notes": ["Spin–orbit coupling is left out. Where an edge is made of the levels of Se, other than s levels, it can change that carrier's mass severalfold, and the other values change with the mass.", "Masses are in electron masses, at the polar phonons' energy from each band edge, and α is the Fröhlich coupling. The model leaves out short-range forces, which can trap a carrier whatever its α.", "The remaining notes are on the crystal's structure and ground state.", "The gap in r²SCAN is typically 20 to 30% too narrow, by our tests."], "values": {"electron_frohlich_coupling": 0.515, "electron_polaron_binding_meV": 17, "electron_polaron_mass_m_e": 0.2, "hole_frohlich_coupling": 0.941, "hole_polaron_binding_meV": 32, "hole_polaron_mass_m_e": 0.56, "mean_longitudinal_polar_phonon_meV": 33}, "structure": {"cell": {"a": 13.064, "b": 3.915, "c": 7.059, "beta": 98.6}, "sites": [["Cd", "2a", 0, 0, 0], ["Cd", "2a", 0.2383, 0, 0.7205], ["Be", "2a", 0.4878, 0, 0.471], ["Be", "2a", 0.7481, 0, 0.2425], ["Se", "2a", 0.2039, 0, 0.0798], ["Se", "2a", 0.4415, 0, 0.7605], ["Se", "2a", 0.6611, 0, 0.4945], ["Se", "2a", 0.9221, 0, 0.3238]], "relaxed_in": "r²SCAN", "starting_structure": "a calculated one from the Alexandria database"}, "ground_state": {"method": "r²SCAN", "program": "dft", "energy_above_hull_meV_per_atom": 55, "magnetic_order": "none"}, "notes_on_the_results": {"notes": ["ε∞ is 6.15 and ε₀ is 9.48, and 1/ε∞ − 1/ε₀, as a mean over directions, is 0.0572. The longitudinal polar modes that screen most lie between 13 and 63 meV. One mean stands for them only roughly.", "Electrons, at Γ: the conductivity mass is 0.18, and α uses ⟨√m⟩² = 0.18. Summed over the polar modes, α is 0.52, and with a mean phonon of 33 meV the length √(ħ/2mω) is 25.1 Å. The polaron is bound by 17.4 meV, and its mass is 0.20.", "Holes, at Γ: the conductivity mass is 0.42, and α uses ⟨√m⟩² = 0.62. Summed over the polar modes, α is 0.94, and with a mean phonon of 34 meV the length √(ħ/2mω) is 13.5 Å. The polaron is bound by 32.0 meV, and its mass is 0.56. With the band's anisotropy, the coupling is taken to add to the polaron's mass as α = 1.53 would in a round band. By direction and band, the masses run from about 0.15 to 4.6 or more, so one mass stands for them only roughly."]}, "run_times": {"this_property": ["r²SCAN DFPT Γ-point phonons, permittivity and Born charges with their ground state (8 atoms, 80 k-points, 270-point k-mesh for the density and further k-points of its own for the field's response): 95 s on 16 vCPUs (Intel Xeon).", "r²SCAN single point with band energies, 3 runs (8 atoms, 60 k-points): from 19 s (bands at 10 k-points) to 47 s (bands at 105 k-points) on 4 vCPUs (Intel Xeon), summing to 86 s.", "Together these used 31 vCPU-minutes."]}}